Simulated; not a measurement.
{"formula": "Co8PdS8", "space_group": "Fm-3m", "property": "magnetic ordering temperature, exchange couplings and magnons", "method": {"name": "r²SCAN linear response, with a classical Monte Carlo", "program": "The DFT code and UppASD 6.0.2"}, "notes": ["The spins are turned slightly, with all the electrons free to relax, and the energy is mapped on E = −Σ J e·e over pairs of unit vectors, so a positive J favours parallel spins.", "The model leaves out anisotropy, which can hold a collinear order against a small gain.", "The Curie–Weiss temperature is much rougher than an ordering temperature, and can have the wrong sign where couplings compete.", "A coupling's neighbours are the number of such pairs that an atom of its first site has, on average."], "caution": "Some of these results are doubtful; see the notes after them.", "structure": {"cell": {"a": 9.933}, "sites": [["Co", "32f", 0.3736, 0.3736, 0.3736], ["Pd", "4a", 0, 0, 0], ["S", "8c", 0.25, 0.25, 0.25], ["S", "24e", 0.2493, 0, 0]], "relaxed_in": "r²SCAN", "starting_structure": "a calculated one from the Open Quantum Materials Database"}, "values": {"neel_temperature_K": null, "mean_field_temperature_K": null, "curie_weiss_temperature_K": -451, "model_keeps_the_order": false, "magnon_bandwidth_meV": null, "mean_spins_with_what_they_induce_μB": {"Co": 0.5}, "chief_couplings": [{"pair": "Co–Co", "distance_Å": 2.51, "neighbours": 2, "spins": "parallel", "J_meV": -5.8}, {"pair": "Co–Co", "distance_Å": 2.51, "neighbours": 1, "spins": "opposed", "J_meV": -3.8}, {"pair": "Co–Co", "distance_Å": 3.47, "neighbours": 3, "spins": "67% opposed", "J_meV": -11.0}, {"pair": "Co–Co", "distance_Å": 3.55, "neighbours": 3, "spins": "67% opposed", "J_meV": -9.1}, {"pair": "Co–Co", "distance_Å": 4.29, "neighbours": 1, "spins": "opposed", "J_meV": -6.5}, {"pair": "Co–Co", "distance_Å": 4.29, "neighbours": 2, "spins": "opposed", "J_meV": -4.2}, {"pair": "Co–Co", "distance_Å": 4.35, "neighbours": 1, "spins": "opposed", "J_meV": -7.7}, {"pair": "Co–Co", "distance_Å": 6.08, "neighbours": 12, "spins": "67% opposed", "J_meV": 0.37}]}, "ground_state": {"method": "r²SCAN", "program": "dft", "energy_above_hull_meV_per_atom": 53, "magnetic_order": "antiferromagnetic", "kind_of_order_is_decided_in_this_method": false}, "notes_on_the_results": {"notes": ["The state that began with all its spins parallel has lost its moments, and lies 3.9 meV per spin above this order in r²SCAN, which is far less than parallel spins do in the model. So its spins don't follow the model, and none of these values can be relied on.", "In this calculation it is a metal.", "All of one atom's couplings add up to: Co +25.9 meV. In such a sum each counts as positive where it favours this order. The model fades them out between 12 and 24 Å, and each sum is of the faded ones, though the chief couplings are given whole. Pairs that the crystal's symmetry relates have different couplings in this order, which no Heisenberg model on a rigid lattice would give. The couplings are therefore averaged, and then add up to: Co +33.9 meV. In the model, parallel spins lie 75 meV per spin above this order, with the structure held.", "Cooled in UppASD, the model ends in a spiral or canted state, 0.16 meV per spin below this order. That gain is 0.9% of the cooled state's energy. In that state the Co–Co pairs at 3.55 Å that are opposed in this order have a mean cosine of −0.86, and the Co–Co pairs at 3.55 Å that are parallel in this order have a mean cosine of +0.73. That is for the averaged couplings. With those that were calculated, a small turn lowers this order's energy markedly, so a canted state or another order may lie lower.", "In a classical Monte Carlo (UppASD) the cooled state orders at 47 K, against 132 K in mean field. Since that state isn't the collinear order that was calculated, neither of its temperatures is given as a value. Couplings from small turns may not hold so far from the calculated order, so they suggest only that turning some spins would lower it. Moments this small change their size as they turn, which the model leaves out, so the temperatures may be wrong by a factor of two or more.", "The response is on a k-mesh of 343 points, with a smearing of 0.1 eV.", "A metal's distant couplings converge slowly. In our test on 142 metals of up to 16 atoms, by the force theorem, a k-mesh 1.5 times as fine, with the couplings faded out by 36 Å, changed the mean-field temperature by a median 1%. It changed those stiffnesses and magnon speeds that we would give as values by a median 3%, and one in ten by over 14%, and it reversed the order's stability against small turns in 9 of the metals.", "The remaining notes are on the crystal's structure and ground state.", "The magnetic order is undecided, since the lowest states are too close to rank with confidence. DFT often gives a metal weak moments that the real one lacks, so this one's may not be real."]}, "run_times": {"this_property": ["r²SCAN single point (17 atoms, 75 k-points, spin-polarised, light settings): 26 s on 4 vCPUs (AMD EPYC).", "r²SCAN single point with exchange couplings (17 atoms, 7×7×7 k-mesh, spin-polarised): 19 min on 16 vCPUs (Intel Xeon).", "UppASD, classical Heisenberg Monte Carlo temperature scan with the model's ground state (8 spins and 7,556 couplings per cell, supercells of some thousands of spins): 13 min on 4 vCPUs (Intel Xeon).", "Together these used 6.0 vCPU-hours."]}}